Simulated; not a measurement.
{"title": "First ligand exchange, on hydroxylated monoclinic HfO₂(-111), with 2.3 terminal OH and 2.3 bridging OH per nm²: Ge₂H₆ binds at O–H and loses GeH₃ as GeH₄", "sort": "first ligand exchange", "process": "Steps of this sort occur in a precursor's half-cycle of atomic layer deposition. These molecules and this surface are one of many combinations that were calculated for comparison, and need not be a working process.", "equation": "O–H* + Ge₂H₆ → O–GeH₃* + GeH₄", "notation": "A star marks what is bound to the surface. GeH₃ is germyl.", "surface": "hydroxylated monoclinic HfO₂(-111), with 2.3 terminal OH and 2.3 bridging OH per nm²", "molecules": ["Ge₂H₆, digermane", "GeH₄, germane"], "series": [{"series": "on several surfaces: Ge₂H₆ binds at X–H and loses GeH₃ as GeH₄", "what_changes": "the surface", "here": "hydroxylated monoclinic HfO₂(-111), with 2.3 terminal OH and 2.3 bridging OH per nm²"}], "method": {"slab": "The slab was cut from the bulk crystal, with 3 trilayers, of which the lowest is held. Water was split on it, at places that were sought with the learned potential PET-MAD and ranked in r²SCAN+rVV10. Its back has the same ending, which is held too. The cell has r²SCAN+rVV10's own lattice constants. A terminal OH can lean over to bridge two Hf at almost no change of energy, so an adsorbate can move it. On the like face of ZrO₂ every OH is bridging. For this record DFT relaxed all but the 45 held atoms of the slab's 126 (Hf₃₆H₁₂O₇₈), in a periodic cell of 11.87 by 12.09 Å at 114° (1.31 nm²) that is 27.5 Å high. Any DFT that went into making the slab beforehand, as for its lattice constants, was done in our DFT code, another plane-wave PAW code.", "dft": "Plane-wave PAW DFT in VASP 6.6.1, with a cutoff of 500 eV, the Γ point alone, Gaussian smearing of 0.01 eV and a dipole correction. Each gas is one molecule in a box, at the same cutoff. The PAW datasets are VASP's Ge_d, H_GW, Hf_sv_GW and O_GW_new, whose projectors are applied in real space on slabs. Structures were converged on r²SCAN+rVV10's own forces, to 0.03 eV/Å unless a doubt says otherwise, by our optimiser, in which a learned potential only chooses the next point. Each energy is then a single point from a fresh start, with its total moment held at a whole number. Where a closed shell on a slab had orbitals that polarise easily, or a narrow gap, a start with opposed moments was tried too, and a triplet if that won, if the gap was narrow or, in r²SCAN+rVV10, if one atom had filled and empty levels close together. A molecule with a small gap was tried at other total moments. Other methods began from r²SCAN+rVV10's moments, and on a slab kept an open shell's total. The lowest state is given, and that search can miss a lower one. The values in HSE06-D3(BJ), rev-vdW-DF2 and RPBE are such single points on r²SCAN+rVV10's structures, and not those methods' own minima or saddles. RPBE has no dispersion term, so can put a state that dispersion binds, as it does a large adsorbed molecule, far too high. Short launches in RPBE start each run, seed its spins, and print the charges of r²SCAN+rVV10's orbitals, which they then hold still. Their energies and forces, of which VASP can warn, aren't used.", "search": "Paths were searched with the potential PET-MAD (PET-MAD-S 1.6, learned from r²SCAN without spin), with D3(BJ) added. From 8 choices of reacting atoms it relaxed 224 poses with the bonds half made, tried to climb from 32 of them to saddles, and drove the bonds from 20 other starts, and found 31 paths, repeats included. The choices were of these sorts: at an OH bonded to one Hf, with that group's own hydrogen; at an OH bonded to two Hf, with that group's own hydrogen; at an OH bonded to two Hf, with the proton of a neighbour, an OH bonded to one Hf; at an OH bonded to one Hf, with the proton of a neighbour, an OH bonded to two Hf; at an O atom bonded to three Hf, with the proton of a neighbour, an OH bonded to two Hf; at an O atom bonded to three Hf, with the proton of a neighbour, an OH bonded to one Hf. A second learned potential made 172 further searches for saddles and relaxed 200 poses of the adsorbed gas. The path that is given began as the second potential's proposal. 8 of the lowest paths were then tried in DFT. The record gives one that runs downhill from the gas if there is one, and otherwise the lowest, preferring those without side reactions. Each saddle has a negative curvature in DFT, and was followed down on both sides. A lower path, or another reaction altogether, may exist. Any barrier between the gas and the path's start wasn't searched for in DFT.", "zero_point_terms": "They are harmonic, from the vibrations of 11 atoms at and around the reacting bonds, with all the others held. Each is for r²SCAN+rVV10's own states, and needn't suit a method whose value is between others. DFT's are from central differences of 0.03 Å, which soften the turning of an X–H, so that a free H₂'s or HF's reads up to about 200i cm⁻¹. "}, "known_errors": ["This sort of step missed our check against measurements. Against 4 measured apparent activation energies, of silanes with silica's OH and of water with Al–CH₃, with zero-point terms added, r²SCAN+rVV10 was off by 0.27 eV on average (31% of their mean size), and too low in 2. On the same structures the error was 0.26 eV (30%) in HSE06-D3(BJ), 0.28 eV (33%) in rev-vdW-DF2, 0.48 eV (56%) in RPBE. Of 5 differences over 0.3 eV between those cases, r²SCAN+rVV10 had the right sign in 3, and was off by 0.45 eV (55%) on average. One reference was measured in supercritical CO₂, and one is our slope through two measured rates. No barrier of a metal precursor, or on a nitride, was checked. As a rough test of energies, one molecule's ligand exchanges in r²SCAN+rVV10 released this share of a whole cycle's measured heat, which includes the film's condensation: 72% for Al₂O₃. These checks, and any counts of repeated searches, are from calculations in our DFT code, another code. On our DFT code's structures for 81 cases, VASP's barriers and energies differed from that code's by a mean 0.016 eV in r²SCAN+rVV10 (1.4% of their mean size), by 0.009 eV or less in HSE06-D3(BJ) and RPBE (under 1%), and by 0.031 eV in rev-vdW-DF2 (3%). In the 38 quickest of 64 cases that were repeated whole, r²SCAN+rVV10's values differed by a median 0.013 eV (1%). But three of those searches ended with another path or site, and had values up to fourfold, or 1.5 eV, apart.", "In 97 random steps of this kind, searched with one potential, a second search with twice the tries found a path more than 0.1 eV lower, or one with no barrier, in 16, where barriers averaged 0.9 eV. Three slower ones hadn't ended, and neither search can find a mechanism that wasn't among its routes.", "In our DFT code, a finer k-mesh moved barriers and reaction energies by under 0.01 eV on average (under 1%), and by 0.17 eV at most.", "Energies are electronic ones, extrapolated to no smearing, with no zero-point, thermal or entropy terms and no spin–orbit coupling. They hold for this slab and coverage, and the slab's size wasn't varied for this case."], "reacting_bonds": {"site_and_mechanism": "at an OH bonded to one Hf, with that group's own hydrogen", "bonds_to_form": ["H124–Ge131", "Ge127–O121"], "bonds_to_break": ["O121–H124", "Ge127–Ge131"]}, "outcome": "Two saddles were found on the path.", "values": [{"quantity": "barrier", "definition": "The energy of saddle 1 less that of the adsorbed complex. It's the path's largest rise from a minimum to a later saddle. The path itself starts 0.10 eV above the latter, and no barrier between those two was calculated.", "eV": {"r²SCAN+rVV10": 1.17, "HSE06-D3(BJ)": 1.17, "rev-vdW-DF2": 1.15, "RPBE": 1.3}, "agreement": "The slab's 3 methods with dispersion span 0.02 eV, or 2% of r²SCAN+rVV10's value.", "zero_point_term_to_add_eV": {"r²SCAN+rVV10": -0.03}}, {"quantity": "saddle's energy from the gas", "definition": "The energy of saddle 1 less that of the reactants apart. It's negative where the saddle lies below the gas's level.", "eV": {"r²SCAN+rVV10": 0.43, "HSE06-D3(BJ)": 0.3, "rev-vdW-DF2": 0.54, "RPBE": 1.56}, "agreement": "The slab's 3 methods with dispersion agree on the sign, and span 0.24 eV, or 56% of r²SCAN+rVV10's value. RPBE, without dispersion, has the same sign as r²SCAN+rVV10.", "zero_point_term_to_add_eV": {"r²SCAN+rVV10": 0.02}}, {"quantity": "reverse barrier", "definition": "The energy of saddle 1 less that of the path's end. It's the largest such rise on the way back from the path's end.", "eV": {"r²SCAN+rVV10": 0.94, "HSE06-D3(BJ)": 0.92, "rev-vdW-DF2": 0.9, "RPBE": 0.97}, "agreement": "The slab's 3 methods with dispersion span 0.04 eV, or 4% of r²SCAN+rVV10's value.", "zero_point_term_to_add_eV": {"r²SCAN+rVV10": 0.04}}, {"quantity": "largest rise", "definition": "Each method's own largest rise from one state to a later one, between the reactants and the products, among the states that it calculated. In r²SCAN+rVV10 it's from the adsorbed complex to saddle 1.", "eV": {"r²SCAN+rVV10": 1.17, "HSE06-D3(BJ)": 1.17, "rev-vdW-DF2": 1.15, "RPBE": 1.56}, "agreement": "The slab's 3 methods with dispersion span 0.02 eV, or 2% of r²SCAN+rVV10's value.", "zero_point_term_to_add_eV": {"r²SCAN+rVV10": -0.03}}, {"quantity": "adsorption energy", "definition": "The energy of the adsorbed complex less that of the reactants apart. It's negative where the gas binds, before it reacts. Only places near the reacting sites were searched.", "eV": {"r²SCAN+rVV10": -0.74, "HSE06-D3(BJ)": -0.87, "rev-vdW-DF2": -0.6, "RPBE": 0.26}, "agreement": "The slab's 3 methods with dispersion agree on the sign, and span 0.27 eV, or 36% of r²SCAN+rVV10's value. RPBE, without dispersion, has the opposite sign to r²SCAN+rVV10.", "zero_point_term_to_add_eV": {"r²SCAN+rVV10": 0.04}}, {"quantity": "reaction energy", "definition": "The energy of the products apart less that of the reactants apart. It's negative where the step releases energy. The surface after was relaxed from this path's end, and may not be in its lowest form.", "eV": {"r²SCAN+rVV10": -0.1, "HSE06-D3(BJ)": -0.13, "rev-vdW-DF2": -0.04, "RPBE": 0.35}, "agreement": "The slab's 3 methods with dispersion agree on the sign, and span 0.09 eV. RPBE, without dispersion, has the opposite sign to r²SCAN+rVV10.", "zero_point_term_to_add_eV": {"r²SCAN+rVV10": -0.07}}, {"quantity": "reaction energy before anything leaves", "definition": "The energy of the path's end less that of the reactants apart.", "eV": {"r²SCAN+rVV10": -0.51, "HSE06-D3(BJ)": -0.62, "rev-vdW-DF2": -0.36, "RPBE": 0.59}, "agreement": "The slab's 3 methods with dispersion agree on the sign, and span 0.26 eV, or 51% of r²SCAN+rVV10's value. RPBE, without dispersion, has the opposite sign to r²SCAN+rVV10.", "zero_point_term_to_add_eV": {"r²SCAN+rVV10": -0.02}}, {"quantity": "desorption energy of what leaves", "definition": "The energy of the products apart less that of the path's end. It includes the surface's relaxation afterwards, and no barrier to it was searched for.", "eV": {"r²SCAN+rVV10": 0.41, "HSE06-D3(BJ)": 0.49, "rev-vdW-DF2": 0.32, "RPBE": -0.24}, "agreement": "The slab's 3 methods with dispersion agree on the sign, and span 0.17 eV, or 41% of r²SCAN+rVV10's value. RPBE, without dispersion, has the opposite sign to r²SCAN+rVV10.", "zero_point_term_to_add_eV": {"r²SCAN+rVV10": -0.04}}], "rate_constants": {"about": "log₁₀ of rates in s⁻¹ over one saddle at one site, by harmonic transition-state theory. Each takes its method's energies, and r²SCAN+rVV10's quantum vibrations of the atoms that the zero-point terms cover, with those under 50 cm⁻¹ raised to that. The spread is that of the methods with dispersion. It isn't the whole error, since tunnelling, other paths, anharmonic motion and the other atoms' entropy are left out. None is given where a barrier is too low for the theory, or from a molecule that the method binds by under 3kT. They haven't been checked against measurements, and aren't rates of growth or etching.", "tables": [{"of": "From the gas over saddle 1. It's for a free site and an ideal gas at 1 Torr, and holds while adsorbed molecules mostly desorb again. None is given where they would mostly fill the site.", "rates": [{"celsius": 100, "log10_per_second": {"r²SCAN+rVV10": -6.0, "HSE06-D3(BJ)": -4.2, "rev-vdW-DF2": -7.5, "RPBE": -21.2}, "spread_in_decades": 3.3}, {"celsius": 200, "log10_per_second": {"r²SCAN+rVV10": -4.6, "HSE06-D3(BJ)": -3.2, "rev-vdW-DF2": -5.8, "RPBE": -16.7}, "spread_in_decades": 2.6}, {"celsius": 300, "log10_per_second": {"r²SCAN+rVV10": -3.7, "HSE06-D3(BJ)": -2.6, "rev-vdW-DF2": -4.7, "RPBE": -13.7}, "spread_in_decades": 2.1}, {"celsius": 400, "log10_per_second": {"r²SCAN+rVV10": -3.1, "HSE06-D3(BJ)": -2.1, "rev-vdW-DF2": -3.9, "RPBE": -11.5}, "spread_in_decades": 1.8}]}, {"of": "From the adsorbed complex over saddle 1. The molecule can desorb instead, so this doesn't rank gases by how readily they react.", "rates": [{"celsius": 100, "log10_per_second": {"r²SCAN+rVV10": -3.3, "HSE06-D3(BJ)": -3.4, "rev-vdW-DF2": -3.1, "RPBE": null}, "spread_in_decades": 0.3}, {"celsius": 200, "log10_per_second": {"r²SCAN+rVV10": -0.1, "HSE06-D3(BJ)": -0.1, "rev-vdW-DF2": 0.1, "RPBE": null}, "spread_in_decades": 0.2}, {"celsius": 300, "log10_per_second": {"r²SCAN+rVV10": 2.0, "HSE06-D3(BJ)": 2.0, "rev-vdW-DF2": 2.2, "RPBE": null}, "spread_in_decades": 0.2}, {"celsius": 400, "log10_per_second": {"r²SCAN+rVV10": 3.5, "HSE06-D3(BJ)": 3.4, "rev-vdW-DF2": 3.6, "RPBE": null}, "spread_in_decades": 0.2}]}, {"of": "Backwards from the path's end over saddle 1. The molecule can desorb instead, so this doesn't rank gases by how readily they react.", "rates": [{"celsius": 100, "log10_per_second": {"r²SCAN+rVV10": -1.6, "HSE06-D3(BJ)": -1.3, "rev-vdW-DF2": -1.1, "RPBE": null}, "spread_in_decades": 0.5}, {"celsius": 200, "log10_per_second": {"r²SCAN+rVV10": 1.1, "HSE06-D3(BJ)": 1.4, "rev-vdW-DF2": 1.6, "RPBE": null}, "spread_in_decades": 0.5}, {"celsius": 300, "log10_per_second": {"r²SCAN+rVV10": 2.9, "HSE06-D3(BJ)": 3.2, "rev-vdW-DF2": 3.3, "RPBE": null}, "spread_in_decades": 0.4}, {"celsius": 400, "log10_per_second": {"r²SCAN+rVV10": 4.2, "HSE06-D3(BJ)": 4.4, "rev-vdW-DF2": 4.5, "RPBE": null}, "spread_in_decades": 0.3}]}]}, "notes": ["Where two minima follow each other on the path, the saddle between them wasn't located. They can differ in conformation or in bonding.", "A separate search over sites and conformers found no product of this equation alone that lies more than 0.05 eV below this path's.", "HSE06-D3(BJ)'s exact exchange is on VASP's coarser grid (PRECFOCK = Fast). "], "states": {"about": "All of these are r²SCAN+rVV10's, unless a key names another method. An atom's number is its place in the cell, and a bonded neighbour is any atom within about 1.3 times the sum of the covalent radii, which at a saddle can be a mere contact. Energies count from the surface before the step, with any arriving gas far away. An imaginary wavenumber is from DFT's curvature along a direction that the optimiser's model gave, so its size is roughly a lower limit. Stiff vibrations are the harmonic ones above 1300 cm⁻¹, of the atoms around the reacting bonds alone. A slab's gap and edges are those of the whole thin slab at its k-points, surface states and underside included, so they aren't the material's own. Where a molecule has no bound empty level, its LUMO is a state of its box. The dipole is the whole cell's, and is positive where its positive end is on top. Bader's charges are from VASP's smooth valence density, in basins that critic2 found, and in tests lay up to 0.23 e from those of our DFT code (about 6% of Si's, and 10% of H's). ", "in_order": [{"state": "the surface before the step", "is": "a minimum", "lengths_Å": {"O121–H124": 0.96}, "stiff_vibrations_per_cm": [3812], "bonded_neighbours_Å": {"O121": "H124 0.96, Hf97 2.04", "H124": "O121 0.96"}, "bader_charges_e": {"O121": -1.29, "H124": 0.61}, "gap_eV": {"r²SCAN+rVV10": 4.84, "HSE06-D3(BJ)": 5.93}, "band_edges_from_the_vacuum_eV": {"r²SCAN+rVV10": {"highest_filled": -7.02, "lowest_empty": -2.18}, "HSE06-D3(BJ)": {"highest_filled": -7.75, "lowest_empty": -1.82}}, "dipole_e_Å": 0.01}, {"state": "the arriving gas", "is": "a molecule of Ge₂H₆", "lengths_Å": {"Ge127–Ge131": 2.4}, "stiff_vibrations_per_cm": [2129, 2133, 2143, 2144, 2154, 2155], "bonded_neighbours_Å": {"Ge127": "H130 1.53, H129 1.53, H128 1.53, Ge131 2.40", "Ge131": "H134 1.53, H132 1.53, H133 1.53, Ge127 2.40"}, "bader_charges_e": {"Ge127": 0.92, "Ge131": 0.92}, "homo_lumo_gap_eV": {"r²SCAN+rVV10": 6.93, "HSE06-D3(BJ)": 7.18}}, {"state": "the adsorbed complex", "is": "a minimum off the path, the lowest that was found with the gas whole, which may lie at another site", "energy_eV": -0.74, "lengths_Å": {"Ge127–Ge131": 2.4, "H134–Hf100": 2.35, "H129–Hf106": 2.36}, "stiff_vibrations_per_cm": [2046, 2115, 2119, 2138, 2166, 2176, 3799], "bonded_neighbours_Å": {"Hf100": "O79 1.99, O103 2.10, O112 2.11, O94 2.13, O109 2.16, O88 2.24", "Hf106": "O84 2.01, O94 2.05, O86 2.13, O117 2.14, O111 2.16, O112 2.24", "Ge127": "H130 1.52, H128 1.53, H129 1.55, Ge131 2.40", "H129": "Ge127 1.55", "Ge131": "H132 1.52, H133 1.53, H134 1.53, Ge127 2.40", "H134": "Ge131 1.53"}, "bader_charges_e": {"Hf100": 2.62, "Hf106": 2.64, "Ge127": 0.97, "H129": -0.37, "Ge131": 0.98, "H134": -0.35, "sum over the atoms from the gas": 0.06}, "gap_eV": {"r²SCAN+rVV10": 4.83, "HSE06-D3(BJ)": 5.93}, "dipole_e_Å": 0.24}, {"state": "the path's start", "is": "a minimum", "energy_eV": -0.64, "lengths_Å": {"H124–Ge131": 3.35, "Ge127–O121": 3.55, "O121–H124": 0.96, "Ge127–Ge131": 2.4}, "other_bonds_since_the_reactants": "Hf101–H129 formed"}, {"state": "saddle 1", "is": "a saddle", "energy_eV": 0.43, "lengths_Å": {"H124–Ge131": 2.42, "Ge127–O121": 1.89, "O121–H124": 0.98, "Ge127–Ge131": 3.0}, "angles_deg": {"O121–H124–Ge131": 131, "Ge127–Ge131–H124": 49, "H124–O121–Ge127": 101, "Ge131–Ge127–O121": 76}, "stiff_vibrations_per_cm": [1832, 1909, 1997, 2018, 2154, 2202, 3403], "bonded_neighbours_Å": {"O121": "H124 0.98, Ge127 1.89, Hf97 2.21", "H124": "O121 0.98", "Ge127": "H130 1.51, H128 1.52, H129 1.60, O121 1.89, Ge131 3.00", "Ge131": "H132 1.55, H134 1.55, H133 1.61, Ge127 3.00"}, "bader_charges_e": {"O121": -1.32, "H124": 0.63, "Ge127": 1.49, "Ge131": 0.61}, "gap_eV": {"r²SCAN+rVV10": 3.07, "HSE06-D3(BJ)": 3.75}, "dipole_e_Å": -0.15, "other_bonds_since_the_reactants": "Hf101–H129 and Hf107–H133 formed"}, {"state": "intermediate 1", "is": "a minimum", "energy_eV": 0.02, "lengths_Å": {"H124–Ge131": 2.46, "Ge127–O121": 1.84, "O121–H124": 0.99, "Ge127–Ge131": 3.81}, "other_bonds_since_the_reactants": "Hf107–Ge131 formed"}, {"state": "intermediate 2", "is": "a minimum", "energy_eV": 0.1, "lengths_Å": {"H124–Ge131": 2.47, "Ge127–O121": 1.85, "O121–H124": 0.98, "Ge127–Ge131": 3.88}, "other_bonds_since_the_reactants": "Hf107–Ge131 formed"}, {"state": "saddle 2", "is": "a saddle", "energy_eV": 0.31, "lengths_Å": {"H124–Ge131": 1.85, "Ge127–O121": 1.8, "O121–H124": 1.22, "Ge127–Ge131": 3.71}, "angles_deg": {"O121–H124–Ge131": 168, "Ge127–Ge131–H124": 33, "H124–O121–Ge127": 103, "Ge131–Ge127–O121": 55}, "imaginary_wavenumber_per_cm": 818, "stiff_vibrations_per_cm": [1942, 2059, 2082, 2085, 2153, 2215], "bonded_neighbours_Å": {"O121": "H124 1.22, Ge127 1.80, Hf97 2.14", "H124": "O121 1.22, Ge131 1.85", "Ge127": "H130 1.51, H128 1.53, H129 1.54, O121 1.80", "Ge131": "H134 1.54, H132 1.54, H133 1.57, H124 1.85, Hf107 3.07"}, "bader_charges_e": {"O121": -1.25, "H124": 0.33, "Ge127": 1.58, "Ge131": 0.69}, "gap_eV": {"r²SCAN+rVV10": 3.55, "HSE06-D3(BJ)": 4.29}, "dipole_e_Å": 0.04, "other_bonds_since_the_reactants": "Hf107–Ge131 and Hf107–H133 formed"}, {"state": "the path's end", "is": "a minimum", "energy_eV": -0.51, "lengths_Å": {"H124–Ge131": 1.55, "Ge127–O121": 1.75, "O121–H124": 2.87, "Ge127–Ge131": 4.29}, "stiff_vibrations_per_cm": [1986, 2051, 2131, 2157, 2166, 2179, 2189], "bonded_neighbours_Å": {"O121": "Ge127 1.75, Hf97 2.02", "H124": "Ge131 1.55", "Ge127": "H130 1.52, H128 1.53, H129 1.56, O121 1.75", "Ge131": "H132 1.52, H133 1.52, H134 1.52, H124 1.55"}, "bader_charges_e": {"O121": -1.26, "H124": -0.36, "Ge127": 1.62, "Ge131": 1.25}, "gap_eV": {"r²SCAN+rVV10": 4.75, "HSE06-D3(BJ)": 5.82}, "dipole_e_Å": 0.25, "other_bonds_since_the_reactants": "Hf101–H129 formed"}, {"state": "the surface after the step", "is": "a minimum", "lengths_Å": {"Ge127–O121": 1.75}, "stiff_vibrations_per_cm": [1968, 2137, 2161], "bonded_neighbours_Å": {"O121": "Ge127 1.75, Hf97 2.01", "Ge127": "H130 1.52, H128 1.53, H129 1.57, O121 1.75"}, "bader_charges_e": {"O121": -1.26, "Ge127": 1.62}, "gap_eV": {"r²SCAN+rVV10": 4.71, "HSE06-D3(BJ)": 5.79}, "band_edges_from_the_vacuum_eV": {"r²SCAN+rVV10": {"highest_filled": -6.76, "lowest_empty": -2.05}, "HSE06-D3(BJ)": {"highest_filled": -7.49, "lowest_empty": -1.7}}, "dipole_e_Å": 0.11}, {"state": "the leaving gas", "is": "a molecule of GeH₄", "lengths_Å": {"H124–Ge131": 1.52}, "stiff_vibrations_per_cm": [2157, 2172, 2173, 2176], "bonded_neighbours_Å": {"H124": "Ge131 1.52", "Ge131": "H134 1.52, H133 1.52, H124 1.52, H132 1.52"}, "bader_charges_e": {"H124": -0.31, "Ge131": 1.25}, "homo_lumo_gap_eV": {"r²SCAN+rVV10": 8.41, "HSE06-D3(BJ)": 8.65}}]}, "structures": {"about": "Positions in Å of the reacting groups and the atoms that hold them, with the vacuum along +z. The slab is periodic in its plane, so two bonded atoms may be printed a cell apart. The minima and saddles are r²SCAN+rVV10's.", "the path's start": "Hf97 8.25 9.29 14.79; Hf101 5.14 10.57 14.84; Hf107 11.27 10.83 15.04; O121 7.97 8.66 16.73; H124 8.80 8.59 17.22; Ge127 5.97 11.09 18.38; H128 5.52 10.13 19.48; H129 5.63 10.34 17.08; H130 5.07 12.33 18.44; Ge131 8.30 11.62 18.57; H132 8.51 13.11 18.79; H133 9.08 11.17 17.34; H134 8.85 10.86 19.78", "saddle 1": "Hf97 8.27 9.31 14.68; Hf101 5.15 10.56 14.87; Hf107 11.26 10.86 15.16; O121 7.98 9.14 16.86; H124 8.87 9.17 17.26; Ge127 7.10 10.49 17.87; H128 6.87 9.95 19.27; H129 5.74 10.18 17.10; H130 7.26 11.98 17.64; Ge131 10.01 10.94 18.46; H132 10.12 12.46 18.78; H133 11.04 10.97 17.22; H134 11.06 10.34 19.43", "saddle 2": "Hf97 8.29 9.33 14.74; Hf101 5.15 10.57 14.83; Hf107 11.27 10.86 15.17; O121 8.19 9.51 16.87; H124 9.24 9.95 17.32; Ge127 6.94 10.37 17.84; H128 6.81 9.59 19.15; H129 5.59 10.25 17.11; H130 7.34 11.82 18.00; Ge131 10.60 10.88 18.17; H132 10.13 12.11 18.97; H133 11.64 11.63 17.25; H134 11.57 10.13 19.09", "the path's end": "Hf97 8.27 9.30 14.79; Hf101 5.15 10.56 14.83; Hf107 11.27 10.83 15.08; O121 8.04 9.12 16.78; H124 10.44 10.62 17.28; Ge127 6.95 10.01 17.84; H128 6.60 9.12 19.03; H129 5.60 10.31 17.11; H130 7.56 11.34 18.24; Ge131 10.92 11.54 18.42; H132 9.76 12.45 18.78; H133 12.13 12.32 17.96; H134 11.26 10.61 19.58"}, "run_times": ["search for the step's paths with the learned potential PET-MAD and D3(BJ) (134 atoms): 7,247 s on 16 vCPUs (AMD EPYC).", "first guesses at the step's saddles with the learned potential PET-MAD and D3(BJ) (134 atoms): 561 s on 16 vCPUs (AMD EPYC).", "searches for saddles and their ends with a learned potential, and not DFT, 3 runs (134 atoms): 36 to 995 s each on one shared H100.", "turning groups about their bonds, with no energies: 3 s on 4 vCPUs (AMD EPYC).", "relaxations with a learned potential, and not DFT, 2 runs (129 to 134 atoms): 45 to 47 s each on one shared H100.", "checks of the proposed structures with the learned potential PET-MAD and D3(BJ), 2 runs (134 atoms): 52 to 323 s each on 8 vCPUs (AMD EPYC).", "r²SCAN+rVV10 relaxation in VASP, with the learned potential PET-MAD choosing the steps, 10 runs (126 to 134 atoms): 574 to 1,406 s each on 32 vCPUs (AMD EPYC).", "r²SCAN+rVV10 single point in VASP, after a rough start in RPBE, 16 runs (126 to 134 atoms): 344 to 1,834 s each on 32 vCPUs (AMD EPYC, Intel Xeon).", "r²SCAN+rVV10 relaxation of a molecule in VASP, with the learned potential PET-MAD choosing the steps, 3 runs (5 to 8 atoms): 112 to 2,152 s each on 8 vCPUs (AMD EPYC).", "r²SCAN+rVV10 single point of a molecule in VASP, after a rough start in RPBE, 3 runs (5 to 8 atoms): 116 to 155 s each on 8 vCPUs (AMD EPYC).", "r²SCAN+rVV10 search for saddles and their ends in VASP, with the learned potential PET-MAD choosing the steps (134 atoms): 18,534 s on 32 vCPUs (AMD EPYC).", "search for the lowest product with the learned potential PET-MAD and D3(BJ) (134 atoms): 641 s on 16 vCPUs (AMD EPYC).", "rev-vdW-DF2 single point of a molecule in VASP, after a rough start in RPBE, 2 runs (5 to 8 atoms): 38 to 49 s each on 8 vCPUs (AMD EPYC).", "RPBE single point of a molecule in VASP, after a rough start in RPBE, 2 runs (5 to 8 atoms): 20 to 26 s each on 8 vCPUs (AMD EPYC).", "HSE06-D3(BJ) single point of a molecule in VASP, after a rough start in RPBE, 2 runs (5 to 8 atoms): 28 to 36 s each on 8 vCPUs (AMD EPYC).", "rev-vdW-DF2 single point in VASP, after a rough start in RPBE, 6 runs (126 to 134 atoms): 371 to 1,033 s each on 16 vCPUs (AMD EPYC, Intel Xeon).", "RPBE single point in VASP, after a rough start in RPBE, 6 runs (126 to 134 atoms): 371 to 1,024 s each on 16 vCPUs (AMD EPYC).", "HSE06-D3(BJ) single point in VASP, after a rough start in RPBE, 6 runs (126 to 134 atoms): 1,325 to 6,966 s each on 32 vCPUs (AMD EPYC, Intel Xeon).", "r²SCAN+rVV10 force constants by finite differences in VASP, 6 runs (126 to 134 atoms): 3,703 to 23,829 s each on 32 vCPUs (AMD EPYC, Intel Xeon).", "r²SCAN+rVV10 force constants by finite differences in VASP, 2 runs (5 to 8 atoms): 1,392 to 3,053 s each on 8 vCPUs (AMD EPYC)."]}